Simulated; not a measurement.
{"formula": "CsDyCdSe3", "space_group": "Cmcm", "property": "phonon spectrum", "method": {"name": "harmonic phonons by finite displacements in r²SCAN+rVV10", "program": "Our DFT code for the forces and phonopy 4.13 for the interpolation, with our own scripts for the force constants and sums", "known_error": "In our tests of r²SCAN on insulators without moments, the highest optical frequency at Γ, without any longitudinal shift, was typically 1.3% from the measured one (91 crystals) and the entropy at 298 K 1.2% (62), with nine in ten within about 6 and 4%, but one soft polar mode was 30% too low."}, "notes": ["The force constants are from frozen waves at 6 distinct wavevectors, on a superlattice that is at least 8 Å across.", "The LO–TO splitting is from Born charges and ε∞ found by perturbation theory in our DFT code with r²SCAN.", "The optical frequencies at Γ are without the shift of the longitudinal modes.", "On a superlattice under 10 Å across the displacements may be off by 5% or more, since it has few of the long waves on which they rest.", "The sums over the modes are given whether or not the crystal survives to each temperature, and leave out anharmonicity and thermal expansion.", "The sums also lack the part of the 4f electrons that are held in the core.", "An instability between the calculated wavevectors could be missed, as could a weak one to a uniform strain.", "The Debye temperature is that of a Debye spectrum with the same mean frequency, and can lie far from the usual one, which rests on the sound waves.", "The dispersion's lines are in the reciprocal axes of the conventional cell, and run from Γ up to the wave that doubles the primitive cell. A point with * is interpolated, which is least sure for the lowest branches, and can make a real mode imaginary. At ζ = 0 the longitudinal modes have their shift for that direction. On a superlattice under 10 Å across, a low mode with * can be off by half or more, as one was in our test of HfVGe.", "Wavevectors q are in the reciprocal axes of the conventional cell. After ≡ comes the shortest equivalent one.", "Our tests of these vibrations against measurement had no crystal with a partly filled 4f shell in the core.", "The remaining notes are on the crystal's structure and ground state.", "Dy is calculated as trivalent, with its 4f electrons held in the core, so their moment and levels are left out. Its PAW file is pslibrary's, regenerated with an added f projector that was set by agreement with VASP.", "The gap in r²SCAN+rVV10 is usually too narrow, but the 4f levels that are left out, above all Pr's and Tb's, can really lie inside a wide gap, and make the real one narrower still."], "structure": {"cell": {"a": 4.239, "b": 15.825, "c": 11.058}, "sites": [["Cs", "4c", 0, 0.257, 0.25], ["Dy", "4a", 0, 0, 0], ["Cd", "4c", 0, 0.543, 0.25], ["Se", "4c", 0, 0.9407, 0.25], ["Se", "8f", 0, 0.3792, 0.5439]], "relaxed_in": "r²SCAN+rVV10", "starting_structure": "a measured one from the Crystallography Open Database"}, "values": {"has_imaginary_modes": false, "highest_frequency_cm-1": 222, "optical_frequencies_at_gamma_cm-1": [38, 43, 43, 50, 50, 53, 55, 62, 66, 71, 75, 76, 79, 91, 103, 113, 113, 116, 117, 127, 133, 144, 146, 157, 166, 167, 168, 169, 170, 184, 201, 212, 213], "highest_longitudinal_frequency_at_gamma_cm-1": 222, "frequencies_at_zone_boundary_cm-1": {"q = (1, 0, 0) ≡ (0, 1, 0)": [21, 25, 33, 38, 39, 47, 47, 50, 54, 57, 59, 63, 69, 72, 76, 76, 92, 106, 113, 113, 115, 117, 127, 133, 146, 148, 157, 167, 168, 169, 170, 170, 184, 209, 211, 216], "q = (0, 0, 1/2)": [22, 22, 28, 28, 43, 43, 52, 52, 59, 59, 62, 62, 69, 69, 77, 77, 96, 96, 113, 113, 116, 116, 136, 136, 153, 153, 168, 168, 170, 170, 172, 172, 190, 190, 219, 219], "q = (1, 0, 1/2) ≡ (0, 1, 1/2)": [30, 30, 38, 38, 47, 47, 50, 50, 55, 55, 62, 62, 69, 69, 69, 69, 97, 97, 113, 113, 116, 116, 136, 136, 151, 151, 165, 165, 170, 170, 171, 171, 191, 191, 217, 217], "q = (1/2, 1/2, 0)": [38, 39, 42, 50, 53, 57, 62, 62, 64, 65, 68, 72, 79, 80, 86, 100, 105, 108, 113, 121, 128, 128, 133, 134, 135, 148, 150, 165, 171, 175, 176, 179, 182, 188, 207, 213], "q = (1/2, 1/2, 1/2)": [38, 38, 48, 48, 57, 57, 62, 62, 67, 67, 69, 69, 76, 76, 95, 95, 106, 106, 116, 116, 129, 129, 131, 131, 142, 142, 161, 161, 175, 175, 179, 179, 181, 181, 211, 211]}, "dispersion_cm-1": {"(ζ, 0, 0)": {"ζ = 0": [0, 0, 0, 38, 43, 43, 50, 50, 53, 55, 62, 66, 71, 75, 76, 79, 91, 103, 113, 116, 117, 127, 133, 144, 146, 153, 157, 166, 167, 168, 169, 184, 195, 201, 212, 213], "ζ = 1/2*": [38, 39, 45, 48, 52, 57, 60, 62, 63, 68, 69, 72, 79, 80, 86, 101, 105, 108, 113, 121, 128, 128, 134, 134, 135, 148, 151, 165, 171, 175, 176, 179, 182, 188, 207, 213], "ζ = 1": [21, 25, 33, 38, 39, 47, 47, 50, 54, 57, 59, 63, 69, 72, 76, 76, 92, 106, 113, 113, 115, 117, 127, 133, 146, 148, 157, 167, 168, 169, 170, 170, 184, 209, 211, 216]}, "(0, ζ, 0)": {"ζ = 0": [0, 0, 0, 38, 43, 43, 50, 50, 53, 55, 65, 66, 71, 75, 76, 89, 91, 103, 113, 113, 116, 117, 127, 133, 144, 146, 161, 166, 168, 169, 170, 171, 184, 211, 212, 213], "ζ = 1/2*": [14, 17, 25, 35, 45, 45, 47, 50, 51, 57, 62, 65, 71, 72, 76, 83, 92, 105, 113, 113, 115, 117, 127, 133, 145, 146, 159, 167, 167, 169, 170, 170, 184, 210, 211, 215], "ζ = 1": [21, 25, 33, 38, 39, 47, 47, 50, 54, 57, 59, 63, 69, 72, 76, 76, 92, 106, 113, 113, 115, 117, 127, 133, 146, 148, 157, 167, 168, 169, 170, 170, 184, 209, 211, 216]}, "(0, 0, ζ)": {"ζ = 0": [0, 0, 0, 38, 43, 43, 50, 50, 53, 57, 62, 66, 71, 75, 76, 79, 95, 103, 113, 113, 116, 117, 133, 143, 146, 157, 166, 167, 168, 169, 170, 176, 184, 201, 212, 222], "ζ = 1/4*": [11, 15, 27, 33, 39, 47, 48, 51, 53, 59, 62, 67, 71, 72, 76, 79, 95, 100, 113, 113, 116, 117, 134, 140, 149, 156, 167, 167, 169, 169, 170, 175, 185, 197, 215, 221], "ζ = 1/2": [22, 22, 28, 28, 43, 43, 52, 52, 59, 59, 62, 62, 69, 69, 77, 77, 96, 96, 113, 113, 116, 116, 136, 136, 153, 153, 168, 168, 170, 170, 172, 172, 190, 190, 219, 219]}}, "density_of_states": {"bin_width_cm-1": 20, "percent_of_modes": [0, 7, 16, 17, 7, 9, 12, 7, 13, 6, 6, 0]}, "mean_frequency_cm-1": 111, "mean_frequency_by_element_cm-1": {"Cs": 55, "Dy": 95, "Cd": 110, "Se": 135}, "debye_temperature_of_the_mean_frequency_K": 213, "widest_gap_cm-1": 0, "zero_point_energy_meV_per_atom": 20.6, "vibrational_free_energy_meV_per_atom": {"50 K": 19, "100 K": 12, "200 K": -17, "298 K": -58, "600 K": -227, "1000 K": -510}, "vibrational_entropy_J_per_K_mol_atoms": {"50 K": 8.3, "100 K": 19.7, "200 K": 34.9, "298 K": 44.4, "600 K": 61.6, "1000 K": 74.2}, "isochoric_heat_capacity_J_per_K_mol_atoms": {"50 K": 12.5, "100 K": 19.8, "200 K": 23.4, "298 K": 24.2, "600 K": 24.8, "1000 K": 24.9}, "isochoric_specific_heat_at_298_K_J_per_g_K": 0.225, "mean_on_site_force_constant_N_per_m": {"Cs": 26, "Dy": 104, "Cd": 107, "Se": 95}, "rms_displacement_along_one_axis_at_298_K_Å": {"Cs": 0.154, "Dy": 0.104, "Cd": 0.12, "Se": 0.108}, "rms_displacement_along_one_axis_at_0_K_Å": {"Cs": 0.05, "Dy": 0.037, "Cd": 0.044, "Se": 0.044}, "rms_displacement_by_axis_at_298_K_Å": {"Cs": {"a": 0.142, "b": 0.131, "c": 0.184}, "Dy": {"a": 0.091, "b": 0.123, "c": 0.094}, "Cd": {"a": 0.112, "b": 0.142, "c": 0.102}, "Se": {"a": 0.104, "b": 0.115, "c": 0.105}}}, "ground_state": {"method": "r²SCAN+rVV10", "program": "our DFT code", "energy_above_hull_meV_per_atom": 0, "magnetic_order_without_4f_moments": "none"}, "notes_on_the_results": {"notes": ["The zone's boundary is listed only where a wave doubles the cell. The softest mode there has 41% of its kinetic energy on Se, 37% on Dy and 21% on Cd, and moves the atoms mostly along c.", "The spectrum has no gap wider than 6 cm⁻¹."]}, "run_times": {"this_property": ["Our DFT code, r²SCAN+rVV10 single point, 56 runs: from 14 s (12 atoms, 64 k-points) to 54 s (24 atoms, 32 k-points) on 16 vCPUs (AMD EPYC), summing to 31 min.", "Our DFT code, r²SCAN DFPT permittivity and Born charges with their ground state (12 atoms, 40 k-points, 80-point k-mesh for the field's response in a reduced basis): 3.3 min on 16 vCPUs (Intel Xeon).", "phonopy, phonon spectrum and thermal properties from given force constants (12 atoms): 3 s on 4 vCPUs (AMD EPYC).", "phonopy, phonon density of states from given force constants (12 atoms): 2 s on 4 vCPUs (AMD EPYC).", "phonopy, phonon dispersion from given force constants (12 atoms): 2 s on 4 vCPUs (AMD EPYC).", "Together these used 9.1 vCPU-hours."]}}